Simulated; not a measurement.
{"formula": "SnGe7", "space_group": "P-43m", "property": "barrier to an atom's migration", "of": {"atom": "Ge", "mechanism": "vacancy", "path": "the easiest"}, "method": {"name": "r²SCAN in a supercell, on paths from nudged elastic bands in the learned potential PET-MAD", "program": "The DFT code, with UPET 0.3.1 and ASE 3.30 for the paths", "known_error": "For vacancies in eight pure metals in our tests, plain r²SCAN missed measured barriers by 0.12 eV on average."}, "notes": ["The barrier is the least energy, above the lowest form of one isolated vacancy, at which the hops that were found join into an endless path. The energy to make the vacancy, its binding to other defects, and zero-point motion are left out.", "The supercell has 64 atoms and repeats every 11.6 Å, with the crystal's lattice held. The vacancy is neutral, since the crystal comes out as a metal. If the real one has a gap, its vacancy may be charged, and have another barrier.", "The potential's own values and the size corrections come from structures that the learned potential PET-MAD relaxed and DFT didn't. The potential was trained on r²SCAN.", "Only hops between Ge's own sites were tried, though in an alloy a path through another element's may be lower.", "Each energy has its own size correction, for the strain between the defect and its periodic copies, which the potential finds in a cell of 256 atoms.", "An element's sites are numbered in the order in which the structure lists them.", "The search follows a limited number of forms and hops, and can miss a lower path.", "Fixed settings of the search for hops, unless a run says otherwise: BFGS relaxes the defect's forms to 0.015 eV/Å or for 150 steps, whichever comes first. A band starts with 5 to 9 images between its ends, and has springs of 1 eV/Å² and the improved tangent. FIRE moves it to 0.3 eV/Å or for 25 steps, and then, with its top image climbing and looser limits for the others, to 0.04 eV/Å or for 80 steps. A band that passes a resting place is split there. A top image that hasn't settled is then moved on its own, by BFGS. A hop is given up if its ends relax to other places, if over 0.12 eV/Å is left on its top image, or if an atom jumps over 2.2 Å between images. In a larger cell BFGS relaxes each form and saddle to 0.01 eV/Å or for 110 steps, with a saddle kept from moving along its band. Any band still running 120 minutes into the search is stopped, and so is any relaxation at 180 minutes.", "Fixed settings of DFT's correction of a hop: it takes up to 10 quasi-Newton steps, which start from the potential's force constants and move no atom over 0.2 Å. They end once the next is predicted to change the energy by under 0.02 eV, or 0.06 after the last that is allowed, and that change is added. A saddle whose first forces reach 0.15 eV/Å (rms) is also tested by a step off it, if any step is left.", "The values leave out spin–orbit coupling.", "The remaining notes are on the crystal's structure and ground state.", "r²SCAN puts grey tin, the reference for Sn, about 0.1 eV per atom too far below white tin, the metal (against the real difference in Mehl et al., arXiv:2010.07168). So a metal's formation energy can be about 0.1 eV too high for each Sn atom, as our fit to measured intermetallics also finds, with a wide scatter. That changes its energy above the hull only where elemental Sn is a competing phase."], "caution": "The crystal's structure or ground state is in some doubt; see the notes after the results.", "values": {"barrier_eV": 0.92, "path_crosses_the_crystal": "in all three directions", "hops_calculated_in_DFT": [{"between": "Ge2 and Ge1", "length_Å": 2.48, "direction": "along ⟨111⟩", "saddle_above_the_lowest_form_eV": 0.92}], "neighbours_of_the_moving_atom": {"at_the_limiting_saddle": "5 Ge at 2.79 to 2.93 Å and 1 Sn at 2.91 Å", "nearest_other_atom_there": "Ge at 4.12 Å", "nearest_Ge_there_had_they_not_moved": "3.04 to 3.19 Å", "nearest_Ge_when_it_is_on_its_lattice_site": "4 at 2.48 Å"}, "size_correction_in_the_barrier_eV": 0.02, "by_the_learned_potential_alone": {"barrier_eV": 0.93, "energies_along_the_limiting_hop_without_size_correction_eV": [0.0, 0.19, 0.61, 0.92, 0.83, 0.67, 0.61], "limiting_hop_bows_by_Å": 0.0}}, "structure": {"cell": {"a": 5.795}, "sites": [["Sn", "1a", 0, 0, 0], ["Ge", "3c", 0, 0.5, 0.5], ["Ge", "4e", 0.2584, 0.2584, 0.2584]], "relaxed_in": "r²SCAN", "starting_structure": "an ordered model of a disordered alloy, made by putting other elements into a structure from the Materials Project or the Crystallography Open Database and relaxing it with the learned potential PET-OMat"}, "ground_state": {"method": "r²SCAN", "program": "dft", "energy_above_hull_meV_per_atom": 35, "magnetic_order": "none"}, "notes_on_the_results": {"notes": ["As the potential relaxes it, without DFT, the vacancy is lowest at Ge2 (1 atom of Sn has moved 1.3 Å). It is 0.62 eV higher at Ge1.", "On the potential's vacancy and saddle, r²SCAN found forces of 0.09 eV/Å (rms). Relaxing them in r²SCAN moved atoms by up to 0.04 Å. That took 1 step for the vacancy and 1 step for the saddle.", "In the supercell the potential has 0.92 eV for the saddle that limits its own easiest path, and on the same structures, with no atom moved, a second potential, PET-OMat, has 0.61 eV.", "The remaining notes are on the crystal's structure and ground state.", "The ground state's bands, in r²SCAN, touch or overlap only slightly, and that functional can close a real gap."]}, "run_times": {"this_property": ["The learned potential PET-MAD, relaxations and nudged elastic bands for a vacancy's hops (63 atoms, at least 1 path, minima and saddles relaxed again with 255 atoms): 72 s on 16 vCPUs (Intel Xeon).", "The learned potential PET-MAD, finite-difference Hessian to precondition DFT's steps, 2 runs (63 atoms): 59 to 60 s each on 4 vCPUs (AMD EPYC).", "r²SCAN single point, 4 runs (63 atoms, 32 k-points): 43 to 97 s each on 16 vCPUs (AMD EPYC), summing to 4.5 min.", "Together these used 1.7 vCPU-hours."]}}